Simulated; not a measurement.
{"formula": "HfHTeBr", "space_group": "R3m", "property": "refractive index and optical absorption", "method": {"name": "r²SCAN+rVV10 by independent particles, moved to HSE06's gap, without excitons, local fields, phonons or spin–orbit coupling", "program": "dft", "known_error": "In our tests on 54 crystals with direct gaps over 1.2 eV, it missed the refractive index measured below the gap by 3% on average, while Abbe numbers were about a quarter too high, and absorption near the edge was often only half the measured."}, "notes": ["Local fields would lower the index and the absorption most for light polarised perpendicular to its layers. In our tests on four layered semiconductors, that index less the one within the layers was 0.2 to 0.6 too high, so a large birefringence may be half the real one, and a small one many times too small or of the wrong sign. If p, d or f levels of Te form a band edge, spin–orbit coupling mixes them, which can brighten a weak or forbidden transition, though not one that parity forbids, and can shrink the spread between polarisations.", "The onsets share the error of HSE06's gap. In our tests on 150 semiconductors to which it gave 1 to 4 eV, HSE06 missed the measured gap by 0.3 eV on average, and was up to about 1 eV too narrow in ionic ones.", "Coordinates of k are in the reciprocal axes of the conventional cell.", "The remaining notes are on the crystal's structure and ground state.", "The gap in r²SCAN+rVV10 is typically 20 to 30% too narrow, by our tests.", "With spin–orbit coupling a gap in r²SCAN+rVV10 is usually too narrow, so it needn't be nearer the real one than the gap without."], "caution": "Some of these results are doubtful; see the notes after them.", "structure": {"cell": {"a": 3.649, "c": 21.648}, "sites": [["Hf", "3a", 0, 0, 0], ["H", "3a", 0, 0, 0.3349], ["Te", "3a", 0, 0, 0.577], ["Br", "3a", 0, 0, 0.7533]], "relaxed_in": "r²SCAN+rVV10", "starting_structure": "a calculated one from the Alexandria database"}, "values": {"refractive_index_at_long_wavelengths": 2.89, "electronic_permittivity": 8.36, "refractive_index_at_589_nm": 3.28, "refractive_index_at_589_nm_by_polarisation": {"across c": 3.46, "along c": 2.9}, "birefringence_at_long_wavelengths": 0.303, "birefringence_at_589_nm": 0.566, "abbe_number": null, "onset_of_direct_absorption_at_1_per_μm_eV": 2.54, "onset_above_band_gap_eV": 0.4, "onset_of_direct_absorption_at_10_per_μm_eV": 2.66, "direct_absorption_at_589_nm_per_μm": 0, "efficiency_of_an_ideal_solar_cell_0.5_μm_thick_by_direct_absorption_percent": 9.5}, "ground_state": {"method": "r²SCAN+rVV10", "program": "dft", "energy_above_hull_meV_per_atom": 0, "magnetic_order": "none"}, "notes_on_the_results": {"notes": ["Every transition is moved up by 0.39 eV, which makes the least direct gap 2.52 eV, as in HSE06. The band gap in HSE06 is 2.14 eV, and without phonons nothing is absorbed between the two.", "The transition across r²SCAN+rVV10's least direct gap, at a point near k = (0.2, 0, 0.1), is weak: its Kane energy 2|p|²/m is 0.40 eV, as a mean over polarisations (0.60 across c and 0.00 along c). The first transition at that point whose mean Kane energy is 1 eV or more lies 0.34 eV higher.", "Some polarisation reaches 1 per μm at 2.53 eV, and at 2.64 eV all of them do, a spread of 0.11 eV. By axis, it is first reached at 2.53 eV across c and 2.64 eV along c.", "Up to 10 eV, the mean ε₂, smoothed by 0.1 eV, has peaks of 9.8 at 3.0 eV, 10 at 4.2 eV, 13 at 5.3 eV and 7.5 at 6.8 eV.", "The mean index rises by 0.6751 from 656 to 486 nm, for an Abbe number of 3.4, which doesn't count, since the crystal absorbs at or near those wavelengths.", "Sunlight (AM1.5G) offers 11.7 mA/cm² above the band gap of 2.14 eV, of which a film 500 nm thick on a mirror, with no reflection at its front, absorbs 5.7 by direct transitions. With only the radiative loss of a perfect absorber with that gap, a film's efficiency would be 9.5%. With so indirect a gap a real film also absorbs with a phonon's help, as silicon does, and could be far more efficient.", "Spin–orbit coupling, which is left out, narrows the least direct gap by 0.18 eV, and may move the onsets by as much."]}, "run_times": {"this_property": ["HSE06 single point with band energies (4 atoms, 128 k-points, bands at 3 k-points): 21 s on 16 vCPUs (Intel Xeon).", "r²SCAN+rVV10 single point with independent-particle optics (4 atoms, 242 k-points, 121-point k-mesh for the optics, 47 bands, k·p interpolation between the k-points): 31 s on 4 vCPUs (Intel Xeon).", "r²SCAN+rVV10 single point with independent-particle optics (4 atoms, 242 k-points, 1 k-point for the optics, 13 empty bands): 23 s on 4 vCPUs (Intel Xeon).", "Together these used 9.2 vCPU-minutes."]}}